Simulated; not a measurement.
{"material": "C2/m NbAs₂(001) on Pnma Ru₂Si(001)", "family": "joints between two conductors", "design": {"substrate": "Ru2Si", "film": "NbAs2", "fit": 1}, "method": "One abrupt interface between two stoichiometric slabs in vacuum, at 0 K, with the film strained to the substrate. Indices are on the axes of each space group's standard setting. Each crystal was relaxed beforehand in r²SCAN+rVV10 in VASP. The learned potential PET-MAD ranked its faces and endings, and with D3 chose the arrangement, and but for magnetic metals and some other magnets set the film's thinning and inner displacements and each slab's far face, which DFT holds as they are. r²SCAN+rVV10 in our DFT code (PAW, 480 eV, dipole correction) relaxed up to 6 Å on each side of the interface, and the same atoms of each slab alone, for up to three pairs of endings. The values are those of the pair with the highest work of separation less the cost of its two cuts, which is the potential's less what the bare slabs gain in DFT.", "check_against_measurements": {"summary": "The works were compared with published values for 30 pairs. The 6 pairs of solid elements, whose values rest on estimated surface energies, were 0.27 J/m² off (root mean square), but the 24 of a metal on a carbide, nitride or boride, mostly measured as liquid drops and then raised by 28% (the median by which the solid metals' calculated surface energies exceed their liquids' measured surface tensions), were 1.3 J/m² too high on average, and their differences hardly beat predicting none (1.15 against 1.26 J/m²). The work functions of 41 faces, nearly all of elements, were 0.31 eV off, and 0.11 eV too low on average. Works between other compounds, and the distance, are unchecked. About a fifth of the library was added after this comparison: most of its magnets, ordered alloys and semimetals, every crystal of over 24 atoms, and those with Pr, Nd or a noble gas.", "properties": {"work of separation": {"bar": "missed, with an error in a change of 1.18 J/m², against a bar of 0.45 and 1.44 for predicting no change", "least_change_taken_as_resolved": "1.45 J/m²"}, "contact potential": {"bar": "missed, with an error in a change of 0.41 eV, against a bar of 0.30 and 0.82 for predicting no change", "least_change_taken_as_resolved": "0.45 eV"}}}, "warnings": ["Nothing tests how far the two crystals would react in time, or whether this interface could be grown. Other faces, endings or oxygen contents can give very different values."], "caution": "Some of these results are doubtful; see the notes after them.", "substrate": {"formula": "Ru2Si", "space_group": "Pnma", "lattice_lengths_A": [5.26, 4.004, 7.383], "face": "(001)", "cells_in_the_ending": 1, "outer_planes_before_relaxing": "RuSi, Ru at 1.1 Å, Ru at 1.6 Å, RuSi at 2.6 Å", "on_the_relaxed_bare_face": "each element's outermost atom lies at a depth of 0.0 Å for Ru and 0.1 Å for Si", "bare_work_function_eV": 4.7}, "film": {"formula": "NbAs2", "space_group": "C2/m", "lattice_lengths_A": [9.362, 3.405, 7.82], "face": "(001)", "cells_in_the_ending": 1, "outer_planes_before_relaxing": "Nb, As at 0.6 Å, As at 2.1 Å, Nb at 2.7 Å", "on_the_relaxed_bare_face": "each element's outermost atom lies at a depth of 0.0 Å for As and 0.3 Å for Nb", "note": "The lattice lengths are the unstrained crystal's, and the bare levels the strained film's.", "bare_work_function_eV": 4.05}, "fit": "4 cells of NbAs₂(001) on 3 of Ru₂Si(001), with [010] along [1-10], in 63.2 Å² and 120 atoms; the film is strained by +4.0% and −4.7% in the plane and +0.6% along its normal", "values": {"work_of_separation_J_per_m2": 3.73, "shortest_distance_across_A": 2.4, "contact_potential_eV": -0.65}, "standard_errors": {}, "definitions": {"work_of_separation_J_per_m2": "The energy to part the interface into two relaxed slabs, with the film still strained.", "shortest_distance_across_A": "The shortest distance between an atom of the substrate and one of the film.", "contact_potential_eV": "The film's work function less the substrate's, on the bare faces that join."}, "search": ["the learned potential PET-MAD, with D3's dispersion, relaxed 48 placings of 3 pairs of endings, and has a work of separation of 4.02 J/m² for this one", "Ru₂Si ends, before relaxing and in one cell of its face, in RuSi, Ru at 1.1 Å, Ru at 1.6 Å, RuSi at 2.6 Å", "NbAs₂ ends, before relaxing and in one cell of its face, in Nb, As at 0.6 Å, As at 2.1 Å, Nb at 2.7 Å"], "other_endings": ["in the same DFT with NbAs₂ ending in As, Nb at 1.9 Å, As at 2.5 Å, which ranks 0.67 J/m² behind: contact potential +0.23 eV and work of separation 3.08 J/m², with a bare work function of 4.93 eV for NbAs₂ and As–Ru nearest across (its joined cell's furthest atom, of As, moved 1.74 Å; less sure, for a rearranged joined cell and a rearranged bare slab)", "in the same DFT with NbAs₂ ending in As, As at 0.4 Å, Nb at 2.3 Å, As at 2.9 Å, which ranks 1.26 J/m² behind: contact potential +0.31 eV and work of separation 2.45 J/m², with a bare work function of 5.01 eV for NbAs₂ and As–Ru nearest across (its joined cell's furthest atom, of As, moved 1.12 Å)"], "bonding": "shortest distance across 2.40 Å (As–Ru, the film's atom first); contacts within 1.17 times their covalent radii and 0.7 Å of both atoms' shortest: As–Ru 4.7 per nm² at 2.40–2.74 Å, Nb–Si 7.9 per nm² at 2.48–3.18 Å, Nb–Ru 20.6 per nm² at 2.52–3.13 Å, As–Si 1.6 per nm² at 2.56 Å", "structure": {"cell_A": [[4.004, 5.26, 0.0], [-8.007, 5.26, 0.0], [0.0, 0.0, 40.32]], "symbols": "Ru Si Ru Ru Si Ru Ru Si Ru Ru Si Ru Ru Si Ru Ru Si Ru Ru Si Ru Ru Si Ru Ru Si Ru Ru Si Ru Ru Si Ru Ru Si Ru Ru Si Ru Ru Si Ru Ru Si Ru Ru Si Ru Ru Si Ru Ru Si Ru Ru Si Ru Ru Si Ru Ru Si Ru Ru Si Ru Ru Si Ru Ru Si Ru As As Nb As As Nb As As Nb As As Nb As As Nb As As Nb As As Nb As As Nb As As Nb As As Nb As As Nb As As Nb As As Nb As As Nb As As Nb As As Nb", "substrate_atoms": 72, "positions_from_the_learned_potential_A": [[-5.01, 4.01, 6.72], [-1.0, 6.8, 6.83], [-7.0, 5.18, 7.49], [-3.01, 7.74, 7.99], [-5.0, 3.62, 9.0], [-1.0, 6.13, 9.17], [-3.0, 9.64, 10.05], [-3.0, 6.84, 10.34], [-1.0, 7.97, 11.22], [-1.0, 5.33, 11.75], [-3.0, 9.47, 12.59], [-3.0, 7.01, 12.83], [-5.0, 3.51, 13.8], [-1.0, 6.31, 14.04], [-7.01, 5.19, 14.89], [-3.13, 7.81, 15.53], [-4.99, 3.47, 16.28], [-1.03, 6.16, 16.48], [-2.92, 9.61, 17.57], [-2.96, 6.76, 17.75], [-1.03, 8.04, 18.65], [-1.67, 5.6, 19.51], [-6.69, 4.74, 20.0], [-3.63, 7.88, 19.99], [3.0, 4.01, 6.72], [-5.01, 6.8, 6.83], [1.0, 5.18, 7.49], [1.0, 2.48, 7.99], [-5.0, 8.88, 9.0], [-5.0, 6.13, 9.17], [1.0, 4.38, 10.05], [1.0, 1.58, 10.34], [-5.01, 7.97, 11.22], [-5.0, 5.33, 11.75], [1.0, 4.21, 12.59], [1.0, 1.75, 12.83], [-5.0, 8.77, 13.8], [-5.0, 6.31, 14.04], [1.0, 5.19, 14.89], [1.12, 2.57, 15.55], [2.99, 4.1, 16.06], [-5.0, 5.88, 16.39], [1.02, 4.6, 17.59], [0.93, 1.46, 17.77], [-5.06, 7.94, 17.89], [-4.66, 5.45, 19.1], [0.41, 4.17, 19.81], [-6.42, 7.21, 20.03], [-1.0, 4.01, 6.72], [-1.0, 1.54, 6.83], [-3.0, 5.18, 7.49], [-3.01, 2.48, 7.99], [-1.0, 3.62, 9.0], [-1.0, 0.87, 9.17], [-3.0, 4.38, 10.05], [1.0, 6.84, 10.34], [-1.0, 2.71, 11.22], [3.0, 5.33, 11.75], [-3.0, 4.21, 12.59], [1.0, 7.01, 12.83], [-1.0, 3.51, 13.8], [-1.0, 1.05, 14.04], [-3.0, 5.19, 14.89], [-2.98, 2.55, 15.36], [-0.88, 3.71, 16.3], [-1.01, 1.09, 16.55], [-2.95, 4.3, 17.41], [0.93, 6.99, 17.63], [-1.05, 2.75, 18.78], [3.21, 5.35, 19.23], [-3.09, 3.64, 19.81], [0.91, 6.48, 19.99], [-5.49, 5.21, 33.6], [-3.87, 10.2, 33.18], [-6.25, 5.78, 31.13], [-0.55, 1.96, 30.62], [-3.64, 10.01, 29.04], [-4.95, 4.87, 28.49], [-0.24, 1.76, 26.59], [-6.18, 5.71, 26.23], [-2.42, 9.17, 24.31], [3.26, 5.36, 23.74], [-5.89, 5.6, 22.2], [-0.45, 1.72, 21.52], [1.52, 6.53, 33.6], [-0.87, 6.25, 33.18], [0.76, 7.09, 31.13], [-1.55, 8.54, 30.62], [-0.64, 6.06, 29.04], [2.06, 6.18, 28.49], [-1.24, 8.34, 26.59], [0.82, 7.01, 26.24], [0.52, 5.17, 24.35], [-1.76, 6.68, 23.71], [0.98, 6.81, 22.41], [-1.14, 8.28, 21.46], [-3.49, 7.84, 33.6], [-5.88, 7.57, 33.18], [-4.24, 8.41, 31.13], [1.45, 4.59, 30.62], [-5.64, 7.38, 29.04], [-2.94, 7.5, 28.49], [1.77, 4.39, 26.59], [-4.16, 8.35, 26.21], [-4.47, 6.52, 24.33], [1.16, 2.68, 23.75], [-3.87, 8.15, 22.37], [1.93, 4.27, 21.74], [-0.48, 3.9, 33.6], [-2.87, 3.62, 33.18], [-1.24, 4.46, 31.13], [-3.55, 5.91, 30.62], [-2.64, 3.43, 29.04], [0.06, 3.55, 28.49], [-3.24, 5.71, 26.59], [-1.19, 4.39, 26.24], [-1.47, 2.56, 24.35], [-3.78, 4.03, 23.71], [-0.92, 4.21, 22.27], [-3.15, 5.64, 21.62]], "relaxed_positions_A": [[-5.01, 4.01, 6.72], [-1.0, 6.8, 6.83], [-7.0, 5.18, 7.49], [-3.01, 7.74, 7.99], [-5.0, 3.62, 9.0], [-1.0, 6.13, 9.17], [-3.0, 9.64, 10.05], [-3.0, 6.84, 10.34], [-1.0, 7.97, 11.22], [-1.0, 5.33, 11.75], [-3.0, 9.47, 12.59], [-3.0, 7.01, 12.83], [-5.0, 3.51, 13.8], [-1.0, 6.31, 14.04], [-7.01, 5.19, 14.89], [-3.11, 7.82, 15.49], [-4.98, 3.47, 16.29], [-1.03, 6.15, 16.48], [-2.92, 9.62, 17.53], [-2.95, 6.74, 17.74], [-1.07, 7.99, 18.68], [-1.74, 5.54, 19.6], [-6.7, 4.56, 19.97], [-3.69, 7.72, 20.06], [3.0, 4.01, 6.72], [-5.01, 6.8, 6.83], [1.0, 5.18, 7.49], [1.0, 2.48, 7.99], [-5.0, 8.88, 9.0], [-5.0, 6.13, 9.17], [1.0, 4.38, 10.05], [1.0, 1.58, 10.34], [-5.01, 7.97, 11.22], [-5.0, 5.33, 11.75], [1.0, 4.21, 12.59], [1.0, 1.75, 12.83], [-5.0, 8.77, 13.8], [-5.0, 6.31, 14.04], [1.0, 5.19, 14.89], [1.1, 2.58, 15.53], [2.97, 4.07, 16.09], [-5.0, 5.9, 16.44], [1.02, 4.59, 17.64], [0.91, 1.47, 17.76], [-5.08, 7.93, 17.95], [-4.72, 5.41, 19.06], [0.39, 4.12, 19.84], [-6.44, 7.11, 20.09], [-1.0, 4.01, 6.72], [-1.0, 1.54, 6.83], [-3.0, 5.18, 7.49], [-3.01, 2.48, 7.99], [-1.0, 3.62, 9.0], [-1.0, 0.87, 9.17], [-3.0, 4.38, 10.05], [1.0, 6.84, 10.34], [-1.0, 2.71, 11.22], [3.0, 5.33, 11.75], [-3.0, 4.21, 12.59], [1.0, 7.01, 12.83], [-1.0, 3.51, 13.8], [-1.0, 1.05, 14.04], [-3.0, 5.19, 14.89], [-2.97, 2.55, 15.36], [-0.9, 3.7, 16.34], [-1.03, 1.06, 16.56], [-2.96, 4.26, 17.43], [0.92, 6.98, 17.65], [-1.06, 2.69, 18.81], [3.21, 5.32, 19.27], [-3.13, 3.58, 19.83], [0.89, 6.43, 20.06], [-5.49, 5.08, 33.69], [-3.87, 10.06, 33.26], [-6.25, 5.64, 31.22], [-0.55, 1.83, 30.71], [-3.64, 9.87, 29.13], [-4.95, 4.73, 28.57], [-0.24, 1.63, 26.67], [-6.15, 5.58, 26.32], [-2.42, 9.04, 24.39], [3.26, 5.24, 23.8], [-5.86, 5.47, 22.21], [-0.48, 1.59, 21.56], [1.52, 6.39, 33.69], [-0.87, 6.12, 33.26], [0.76, 6.96, 31.22], [-1.55, 8.4, 30.71], [-0.64, 5.93, 29.13], [2.06, 6.05, 28.57], [-1.24, 8.2, 26.67], [0.84, 6.89, 26.33], [0.52, 5.04, 24.44], [-1.74, 6.57, 23.75], [0.96, 6.68, 22.47], [-1.17, 8.2, 21.53], [-3.49, 7.71, 33.69], [-5.88, 7.43, 33.26], [-4.25, 8.27, 31.22], [1.45, 4.46, 30.71], [-5.65, 7.24, 29.13], [-2.95, 7.36, 28.57], [1.77, 4.26, 26.67], [-4.13, 8.21, 26.29], [-4.47, 6.39, 24.42], [1.19, 2.56, 23.87], [-3.9, 8.04, 22.43], [1.87, 4.12, 21.83], [-0.48, 3.76, 33.69], [-2.87, 3.49, 33.26], [-1.24, 4.33, 31.22], [-3.55, 5.77, 30.71], [-2.64, 3.3, 29.13], [0.06, 3.42, 28.57], [-3.24, 5.57, 26.67], [-1.17, 4.25, 26.33], [-1.47, 2.42, 24.43], [-3.79, 3.88, 23.76], [-0.94, 4.07, 22.38], [-3.15, 5.52, 21.69]], "largest_force_eV_per_A": 0.048}, "notes_on_the_results": {"warnings": ["NbAs₂ has few states at its Fermi level, which its faces, strain or doping can therefore move, and it's calculated without spin–orbit coupling."]}, "run_times": ["structure search with the learned potential PET-MAD and D3 (120 atoms): 285 s on 16 vCPUs (AMD EPYC).", "r²SCAN+rVV10 relaxation of a slab in our DFT code, 7 runs (48 to 120 atoms): 111 to 1,104 s each on 16 vCPUs (AMD EPYC, Intel Xeon).", "r²SCAN+rVV10 single point of a slab in our DFT code, 3 runs (120 atoms): 262 to 649 s each on 60 vCPUs (AMD EPYC, Intel Xeon).", "r²SCAN+rVV10 single point of a slab in our DFT code, 4 runs (48 to 72 atoms): 155 to 315 s each on 16 vCPUs (AMD EPYC, Intel Xeon)."]}